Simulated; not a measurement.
{"formula": "Gd3MnAlS7", "space_group": "P6_3", "property": "Bader charges", "method": {"name": "r²SCAN, with Bader's analysis of the density", "program": "our DFT code", "known_error": "In our tests on over 100 crystals, our DFT code's and VASP's mean charges of an element differed by 0.01 e in the median, and by about 0.3 e at most, in perchlorates, where our DFT code's match a calculation with all the electrons."}, "notes": ["Sites are numbered by element in the order of the structure's list, and are given only where an element's atoms differ by 0.05 e or more.", "A Bader charge is not an oxidation state: in a salt it's usually smaller, and in an alloy it also counts how the atoms share the space.", "Our own script averages the atoms' charges, and gives any maximum of the density on a bond between two like atoms of a non-metal or metalloid to those atoms.", "The remaining notes are on the crystal's structure and ground state.", "r²SCAN can choose the wrong magnetic order, or give one to a crystal that really has none."], "caution": "The crystal's structure or ground state is in some doubt; see the notes after the results.", "structure": {"cell": {"a": 9.764, "c": 6.155}, "sites": [["Gd", "6c", 0.1512, 0.3791, 0], ["Mn", "2a", 0, 0, 0.3169], ["Al", "2b", "1/3", "2/3", 0.423], ["S", "2b", "1/3", "2/3", 0.7856], ["S", "6c", 0.1016, 0.2407, 0.582], ["S", "6c", 0.0941, 0.5732, 0.27]], "relaxed_in": "r²SCAN", "starting_structure": "a calculated one from the Materials Project"}, "values": {"mean_charges_e": {"Gd": 1.97, "Mn": 1.21, "Al": 2.36, "S": -1.35}, "charges_of_unlike_sites_e": {"S1": -1.41, "S2": -1.28, "S3": -1.4}, "mean_basin_volumes_Å3": {"Gd": 16.7, "Mn": 10.7, "Al": 4.9, "S": 26.9}}, "ground_state": {"method": "r²SCAN", "program": "our DFT code", "energy_above_hull_meV_per_atom": 2, "magnetic_order": "antiferromagnetic"}, "notes_on_the_results": {"notes": ["The remaining notes are on the crystal's structure and ground state.", "Without a U, the gap in r²SCAN of a compound with moments on an open d shell can be several times too narrow."]}, "run_times": {"this_property": ["Our DFT code, r²SCAN single point with Bader charges (48 atoms, 48 k-points, spin-polarised): 7.3 min on 16 vCPUs (AMD EPYC)."]}}